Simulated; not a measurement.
{"formula": "Ba2Mg4SnGe3", "space_group": "P-4m2", "property": "relaxed structure and formation energy", "method": {"name": "r²SCAN", "program": "dft", "known_error": "On alloys and other crystals with few anions or none in our tests, it missed measured formation enthalpies by 0.05 eV per atom and volumes by 1.5% on average. Its competing phases and elements may have used any of our builds. Put on one zero, their energies agreed within 0.13 meV per atom in nine of ten, but about one magnetic run in fifty ended in another state."}, "notes": ["A learned potential took the relaxation's first steps, and DFT finished it. No distortion of lower symmetry was looked for, except any that an order of spins or orbitals brings, so the crystal may be unstable against one.", "The values with spin–orbit coupling rest on a further run, with no atom moved. All the others leave it out.", "The hull is built from a list of measured and predicted phases of these elements, in the same method. Most of those were relaxed by a learned potential and then loosely by DFT, which in a few left the potential's cell as it was.", "The states at the Fermi level are averaged over about 0.1 eV.", "A label such as Mg1 counts that element's sites, in the structure's order.", "The formation energy is relative to bcc Ba, hcp Mg, grey Sn and diamond Ge.", "Our list of phases has no other structure of this formula, so none was compared.", "r²SCAN puts grey tin, the reference for Sn, about 0.1 eV per atom too far below white tin, the metal (against the real difference in Mehl et al., arXiv:2010.07168). So a metal's formation energy can be about 0.1 eV too high for each Sn atom, as our fit to measured intermetallics also finds, with a wide scatter. That changes its energy above the hull only where elemental Sn is a competing phase."], "values": {"formation_energy_eV_per_atom": -0.533, "energy_above_hull_meV_per_atom": 29, "cohesive_energy_eV_per_atom": 3.11, "band_gap_eV": 0.0, "states_at_fermi_level_per_eV_per_atom": 0.2, "unenhanced_sommerfeld_coefficient_mJ_per_K2_per_mol_of_atoms": 0.47, "density_g_per_cm3": 4.58, "volume_Å3_per_atom": 25.71, "magnetic_order": "none", "formation_energy_with_spin_orbit_eV_per_atom": -0.534, "band_gap_with_spin_orbit_eV": 0.0, "states_at_fermi_level_with_spin_orbit_per_eV_per_atom": 0.19, "dimensions_of_bonding": 3, "is_polar": false, "nearest_neighbours_Å": {"Mg–Ge": 2.65, "Mg–Sn": 2.87, "Ba–Mg": 3.58}, "neighbours": {"Ba": "8 Mg (4 at 3.58 and 4 at 3.69 Å), 6 Ge (4 at 3.60 and 2 at 3.77 Å) and 2 Sn at 3.77 Å [1 more Ge at 4.33 Å]", "Mg1 and Mg2": "4 Ge at 2.79 Å, 4 Mg at 3.34 Å and 4 Ba at 3.69 Å", "Mg3": "3 Ge (1 at 2.65 and 2 at 2.87 Å), 2 Sn at 2.87 Å and 4 Ba at 3.58 Å", "Sn": "4 Mg at 2.87 Å, 4 Ge at 3.34 Å and 4 Ba at 3.77 Å [distorted cuboctahedron]", "Ge1": "4 Mg at 2.87 Å, 4 Sn at 3.34 Å and 4 Ba at 3.77 Å [distorted cuboctahedron]", "Ge2": "5 Mg (1 at 2.65 and 4 at 2.79 Å) and 4 Ba at 3.60 Å"}, "lowest_mixture_of_other_formulas": [{"formula": "BaMg2Ge2", "space_group": "I4/mmm", "share_of_atoms": 0.75, "formation_energy_eV_per_atom": -0.556, "structure_is_from": "the Materials Project"}, {"formula": "BaMg2Sn2", "space_group": "P4/nmm", "share_of_atoms": 0.25, "formation_energy_eV_per_atom": -0.578, "structure_is_from": "the Materials Project"}], "energy_above_that_mixture_meV_per_atom": 29}, "structure": {"cell": {"a": 4.717, "c": 11.554}, "sites": [["Ba", "2g", 0, 0.5, 0.2456], ["Mg", "1a", 0, 0, 0], ["Mg", "1b", 0.5, 0.5, 0], ["Mg", "2g", 0, 0.5, 0.6408], ["Sn", "1c", 0.5, 0.5, 0.5], ["Ge", "1d", 0, 0, 0.5], ["Ge", "2g", 0, 0.5, 0.8705]], "relaxed_in": "r²SCAN", "before_relaxation": {"source": "a calculated one from the Alexandria database", "space_group": "P-4m2", "cell": {"a": 4.739, "c": 11.657}, "sites": [["Ba", "2g", 0, 0.5, 0.2463], ["Mg", "1a", 0, 0, 0], ["Mg", "1b", 0.5, 0.5, 0], ["Mg", "2g", 0, 0.5, 0.6405], ["Sn", "1c", 0.5, 0.5, 0.5], ["Ge", "1d", 0, 0, 0.5], ["Ge", "2g", 0, 0.5, 0.8704]]}}, "notes_on_the_results": {"notes": ["No lower state came from starting with parallel or opposed spins.", "It has no gap, as the valence and conduction bands overlap, by at least 0.49 eV.", "With spin–orbit coupling it has no gap, as the valence and conduction bands overlap by at least 0.56 eV. Without it there is none, as they overlap by at least 0.49 eV. The two overlaps come from different k-points, so a change in them needn't all be the coupling's."]}, "run_times": {"relaxation_and_ground_state": ["The learned potential PET-MAD, first guess at the structure, which DFT may not use (10 atoms): 12 s on 4 vCPUs (AMD EPYC).", "r²SCAN single point, 5 runs (10 atoms): from 14 s (128 k-points, light settings) to 27 s (384 k-points) on 4 vCPUs (AMD EPYC), summing to 1.7 min.", "r²SCAN single point, 3 runs (20 atoms, 64 k-points, spin-polarised, light settings): 11 to 13 s each on 16 vCPUs (AMD EPYC), summing to 37 s.", "r²SCAN relaxation (10 atoms, 144 k-points, 5 steps): 11 s on 16 vCPUs (AMD EPYC).", "r²SCAN single point with band energies, 2 runs (10 atoms, 196 k-points): 11 s (bands at 101 k-points) and 17 s (bands at 287 k-points) on 16 vCPUs (AMD EPYC).", "r²SCAN single point with band energies, 2 runs (10 atoms, 196 k-points): 21 s (bands at 18 k-points) and 29 s (bands at 53 k-points) on 4 vCPUs (AMD EPYC).", "r²SCAN single point with density of states (10 atoms, 72 k-points, 576-point k-mesh for the density of states): 27 s on 4 vCPUs (AMD EPYC).", "r²SCAN+SOC single point with density of states (10 atoms, 72 k-points, 576-point k-mesh for the density of states): 28 s on 16 vCPUs (AMD EPYC).", "r²SCAN+SOC single point with band energies (10 atoms, 72 k-points, bands at 13 k-points): 14 s on 16 vCPUs (AMD EPYC).", "Together these used 44 vCPU-minutes."]}}